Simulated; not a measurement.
{"formula": "V3Sn", "space_group": "Pm-3n", "property": "altermagnetism and spin splitting", "method": {"name": "r²SCAN", "program": "dft", "known_error": "Its classing of a given order agreed with a second analysis for all 137 antiferromagnets in our tests, so it is as sure as the calculated order and structure."}, "notes": ["The values leave out spin–orbit coupling.", "The remaining notes are on the crystal's structure and ground state.", "r²SCAN can give a metal moments that are too large, or that the real one lacks, and can choose the wrong order.", "r²SCAN's large moments on V made several metals' volumes over 5% too large in our tests."], "caution": "The crystal's structure or ground state is in some doubt; see the notes after the results.", "values": {"is_altermagnet": false, "largest_spin_moment_within_a_sphere_μB": 1.51}, "structure": {"cell": {"a": 5.027}, "sites": [["V", "6c", 0.25, 0, 0.5], ["Sn", "2a", 0, 0, 0]], "relaxed_in": "r²SCAN", "starting_structure": "a measured one from the Crystallography Open Database"}, "ground_state": {"method": "r²SCAN", "program": "dft", "energy_above_hull_meV_per_atom": 0, "magnetic_order": "antiferromagnetic"}, "notes_on_the_results": {"notes": ["In the calculated order, spins are opposed in all of the V–V pairs at 2.51 Å and in half at 3.08 Å. The real crystal's pattern can be another.", "It isn't an altermagnet, since an inversion takes one spin's atoms to the other's, which makes the two spins' bands the same at every k-point. None of the orders that were searched is one.", "The remaining notes are on the crystal's structure and ground state.", "In its magnetic order, a distortion strains the crystal by up to 0.3% and shifts atoms by up to 0.04 Å, which is averaged out in the structure that is given.", "Spin–orbit coupling takes the ground state's density of states at the Fermi level from 0.18 to 0.30 per eV per atom."]}}